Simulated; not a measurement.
{"formula": "RbCuCrTe2S", "space_group": "P2_1/m", "property": "orbital make-up of the electronic states", "method": {"name": "r²SCAN+rVV10, with Löwdin's projections of the states", "program": "our DFT code", "known_error": "In our tests on 61 crystals, our DFT code and VASP agreed within 0.05 eV on a centre and 1 point on a share nine times in ten, but another choice of orbitals often changes a share by 10 to 60% of itself, and typically moves a centre by 0.1 eV, or by 0.3 for an early metal's d and 0.7 for a metal's p."}, "notes": ["Our DFT code projects the states on free atoms' orbitals, made orthogonal by Löwdin's method, and our own script averages over energy, so counts and shares are approximate.", "A shell's centre is the mean energy of the middle 80% of its filled states, over all its element's atoms, and its marks are the means around their 10% and 90% points. Its count includes its share of the bonds, so a formally empty shell has one too.", "Densities of states are of both spins, and are converged to about 5%, except beside narrow peaks and in dips. Those at the Fermi level are averaged over about 0.1 eV, so beside a steep edge they take in its tail.", "The empty d shell of Rb isn't projected on, though those of Ca, Sr and Ba are. So the other atoms' figures take in part of that weight, and can read up to about a fifth higher than they would beside one of those three.", "The rest of the states lies in shells that aren't named, such as most elements' outer s, or in no orbital, as between the atoms. Most metals' empty p shells aren't projected on, so their neighbours' counts and shares take in part of that weight.", "These states are calculated without spin–orbit coupling, which would split Rb 4p and Te 5p.", "The remaining notes are on the crystal's structure and ground state.", "Without a U, r²SCAN+rVV10 can turn an insulating sulfide or selenide with moments into a metal, as r²SCAN did GaV₄S₈ in our tests, though most such metals had no gap in HSE06 either.", "r²SCAN+rVV10 can give a metal moments that are too large, or that the real one lacks, and can choose the wrong order."], "caution": "The crystal's structure or ground state is in some doubt; see the notes after the results.", "values": {"filled_shells": {"Rb 4p": {"electrons_per_atom": 6.0, "centre_eV": -11.45, "lower_mark_eV": -11.9, "upper_mark_eV": -11.1}, "Cu 3d": {"electrons_per_atom": 9.8, "centre_eV": -2.54, "lower_mark_eV": -3.7, "upper_mark_eV": -1.1}, "Cr 3d": {"electrons_per_atom": 4.8, "centre_eV": -2.11, "lower_mark_eV": -4.7, "upper_mark_eV": -0.8}, "Te 5s": {"electrons_per_atom": 1.8, "centre_eV": -10.98, "lower_mark_eV": -11.9, "upper_mark_eV": -7.9}, "Te 5p": {"electrons_per_atom": 4.7, "centre_eV": -2.44, "lower_mark_eV": -4.6, "upper_mark_eV": -0.5}, "S 3p": {"electrons_per_atom": 4.8, "centre_eV": -3.13, "lower_mark_eV": -4.8, "upper_mark_eV": -1.1}}, "states_at_the_fermi_level_per_eV_per_atom": 0.34, "mean_states_per_eV_per_atom_in_ranges_from_the_fermi_level": {"−1.5 to 0 eV": 0.81, "−0.3 to 0 eV": 0.45, "0 to 0.3 eV": 0.24, "0 to 1.5 eV": 0.13}, "shares_at_the_fermi_level_percent": {"Te 5p": 55, "S 3p": 14, "Cu 3d": 13, "Cr 3d": 13, "Te 5s": 1, "the rest": 4}, "states_at_the_fermi_level_per_eV_per_atom_of_its_element": {"Cu 3d": 0.27, "Cr 3d": 0.27, "Te 5s": 0.007, "Te 5p": 0.56, "S 3p": 0.28}}, "structure": {"cell": {"a": 8.851, "b": 3.745, "c": 10.206, "beta": 114.43}, "sites": [["Rb", "2e", 0.2317, 0.25, 0.2432], ["Cu", "2e", 0.4339, 0.25, 0.9042], ["Cr", "2e", 0.8492, 0.25, 0.3666], ["Te", "2e", 0.3822, 0.25, 0.6393], ["Te", "2e", 0.7522, 0.25, 0.0666], ["S", "2e", 0.9734, 0.25, 0.6224]], "relaxed_in": "r²SCAN+rVV10", "starting_structure": "a calculated one from the Open Quantum Materials Database"}, "ground_state": {"method": "r²SCAN+rVV10", "program": "our DFT code", "energy_above_hull_meV_per_atom": 40, "magnetic_order": "ferromagnetic", "kind_of_order_is_decided_in_this_method": false}, "notes_on_the_results": {"notes": ["Energies are from the Fermi level, and states are counted down to −12 eV, or −17 for Rb 4p, Cr 3d, Te 5s, Te 5p and S 3p. A shell may have gaps between its marks, so its centre is a mean and needn't be a level. Weight in a distant band can pull a mark far out, and the centre too.", "Within 1.5 eV of the Fermi level the density of states, per eV and atom and averaged over about 0.1 eV, is highest (1.08) at −1.10 eV. Within 1.5 eV of the Fermi level it is lowest (0.049) at +1.20 eV.", "The remaining notes are on the crystal's structure and ground state.", "The magnetic order is undecided, since the lowest states are too close to rank with confidence."]}, "run_times": {"this_property": ["Our DFT code, r²SCAN+rVV10 single point with density of states (12 atoms, 200 k-points, 1,008-point k-mesh for the density of states, spin-polarised): 2.8 min on 16 vCPUs (Intel Xeon)."]}}